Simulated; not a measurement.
{"formula": "Rb2Cd3Sn2S8", "space_group": "P-1", "property": "orbital make-up of the electronic states", "method": {"name": "r²SCAN+rVV10, with Löwdin's projections of the states", "program": "our DFT code", "known_error": "In our tests on 61 crystals, our DFT code and VASP agreed within 0.05 eV on a centre and 1 point on a share nine times in ten, but another choice of orbitals often changes a share by 10 to 60% of itself, and typically moves a centre by 0.1 eV, or by 0.3 for an early metal's d and 0.7 for a metal's p."}, "notes": ["Our DFT code projects the states on free atoms' orbitals, made orthogonal by Löwdin's method, and our own script averages over energy, so counts and shares are approximate.", "A shell's centre is the mean energy of the middle 80% of its filled states, over all its element's atoms, and its marks are the means around their 10% and 90% points. Its count includes its share of the bonds, so a formally empty shell has one too.", "In our tests against measurement (in arXiv:1505.05245 and arXiv:2007.11150), r²SCAN put the d states of Zn and Cd 1.6 to 3.2 eV too high.", "Energies are from the valence-band top, and states are counted down to −17 eV. A shell may have gaps between its marks, so its centre is a mean and needn't be a level. Weight in a distant band can pull a mark far out, and the centre too.", "The shares of the highest filled and the lowest empty state are means over any states that are degenerate with them. Those within 0.3 eV can differ, since a flatter band nearby can outweigh that state.", "These states are calculated without spin–orbit coupling, which would split Rb 4p and Sn 5p.", "The remaining notes are on the crystal's structure and ground state.", "The gap in r²SCAN+rVV10 is typically 20 to 30% too narrow, by our tests."], "caution": "Some of these results are doubtful; see the notes after them.", "values": {"filled_shells": {"Rb 4p": {"electrons_per_atom": 6.0, "centre_eV": -9.92, "lower_mark_eV": -10.0, "upper_mark_eV": -9.9}, "Cd 4d": {"electrons_per_atom": 10.0, "centre_eV": -7.65, "lower_mark_eV": -7.9, "upper_mark_eV": -7.3}, "Sn 5s": {"electrons_per_atom": 1.2, "centre_eV": -7.93, "lower_mark_eV": -12.9, "upper_mark_eV": -5.4}, "Sn 5p": {"electrons_per_atom": 2.0, "centre_eV": null, "lower_mark_eV": null, "upper_mark_eV": -1.9}, "S 3p": {"electrons_per_atom": 4.9, "centre_eV": -1.66, "lower_mark_eV": -4.4, "upper_mark_eV": -0.3}}, "shares_within_0.3_eV_of_the_valence_band_top_percent": {"S 3p": 94, "Cd 4d": 2, "Sn 5p": 1, "the rest": 3}, "shares_within_0.3_eV_of_the_conduction_band_bottom_percent": {"S 3p": 31, "Sn 5s": 15, "Sn 5p": 1, "Cd 4d": 1, "the rest": 52}, "shares_of_the_highest_filled_state_percent": {"S 3p": 93, "Cd 4d": 2, "the rest": 5}, "shares_of_the_lowest_empty_state_percent": {"S 3p": 26, "Sn 5s": 12, "Sn 5p": 1, "Cd 4d": 1, "the rest": 60}}, "structure": {"cell": {"a": 6.753, "b": 8.178, "c": 8.402, "alpha": 105.37, "beta": 91.05, "gamma": 110.82}, "sites": [["Rb", "2i", 0.3718, 0.5324, 0.7394], ["Cd", "1a", 0, 0, 0], ["Cd", "2i", 0.1682, 0.9475, 0.613], ["Sn", "2i", 0.2539, 0.8138, 0.2127], ["S", "2i", 0.0153, 0.6988, 0.9605], ["S", "2i", 0.1663, 0.6569, 0.4194], ["S", "2i", 0.2315, 0.1097, 0.3555], ["S", "2i", 0.4019, 0.1722, 0.8665]], "relaxed_in": "r²SCAN+rVV10", "starting_structure": "a calculated one from the Open Quantum Materials Database"}, "ground_state": {"method": "r²SCAN+rVV10", "program": "our DFT code", "energy_above_hull_meV_per_atom": 64, "magnetic_order": "none"}, "notes_on_the_results": {"notes": ["Part of Sn 5p lies far down, among the s bands, which pull its lower mark down to −12.0 eV, and can pull its centre too, which comes out at −5.47 eV, so neither is given as a value.", "The highest energy at which Rb 4p holds most of the states is −9.83 eV, and the next band begins 1.75 eV above that.", "The rest of the states lies in shells that aren't named, such as most elements' outer s, or in no orbital, as between the atoms. At the conduction-band bottom it is so large that the named shells are a poor description. Most metals' empty p shells aren't projected on, so their neighbours' counts and shares take in part of that weight."]}, "run_times": {"this_property": ["Our DFT code, r²SCAN+rVV10 single point with density of states (15 atoms, 48 k-points, 504-point k-mesh for the density of states): 95 s on 16 vCPUs (Intel Xeon)."]}}